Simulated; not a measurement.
{"formula": "C2H10AlB5N2O10", "space_group": "Pc", "property": "effective masses", "method": {"name": "r²SCAN+rVV10 without spin–orbit coupling or phonons, as the bare bands' conductivity masses, averaged over each edge's carriers at 300 K", "program": "The DFT code and BoltzTraP2 26.3.1", "known_error": "We have no test on bands as narrow as its holes', whose masses depend strongly on the functional, and whose real carriers often hop as small polarons, while in our tests the electrons' masses of 12 semiconductors were 8% off HSE06's."}, "notes": ["A carrier's mass is the harmonic mean over directions.", "The distance to the next band is the least at one k-point, among the states within 0.1 eV of the edge.", "A density-of-states mass gives the effective density of states at 300 K, and can lie under the conductivity mass where a band isn't parabolic.", "Values are capped at 50 mₑ. A heavier mass is only rough, and the interpolation's noise can make it far too light.", "The remaining notes are on the crystal's structure and ground state.", "The gap in r²SCAN+rVV10 is typically 20 to 30% too narrow, by our tests."], "structure": {"cell": {"a": 6.657, "b": 7.963, "c": 10.382, "beta": 98.04}, "sites": [["N", "2a", 0, 0.1068, 0], ["N", "2a", 0.0525, 0.3129, 0.6808], ["H", "2a", 0.0783, 0.0692, 0.7558], ["H", "2a", 0.0804, 0.4362, 0.7072], ["H", "2a", 0.1519, 0.1141, 0.043], ["H", "2a", 0.1384, 0.2826, 0.6074], ["H", "2a", 0.2591, 0.2128, 0.8336], ["H", "2a", 0.8017, 0.2205, 0.8511], ["H", "2a", 0.9085, 0.1346, 0.0718], ["H", "2a", 0.8992, 0.3048, 0.6435], ["H", "2a", 0.9636, -0.012, 0.9663], ["H", "2a", 0.9856, 0.3561, 0.9359], ["Al", "2a", 0.5016, 0.1953, 0.4801], ["B", "2a", 0.105, 0.262, 0.3686], ["B", "2a", 0.3682, 0.3158, 0.2167], ["B", "2a", 0.5589, 0.12, 0.0944], ["B", "2a", 0.5964, 0.4566, 0.6666], ["B", "2a", 0.7413, 0.2931, 0.2765], ["C", "2a", 0.0998, 0.1976, 0.7926], ["C", "2a", 0.9604, 0.2311, 0.8937], ["O", "2a", 0.169, 0.3202, 0.2572], ["O", "2a", 0.2377, 0.2118, 0.474], ["O", "2a", 0.3749, 0.1781, 0.1217], ["O", "2a", 0.406, 0.4765, 0.1585], ["O", "2a", 0.5387, 0.2799, 0.3271], ["O", "2a", 0.5712, -0.013, 0.4945], ["O", "2a", 0.6296, 0.3056, 0.6107], ["O", "2a", 0.7355, 0.1729, 0.1679], ["O", "2a", 0.7615, 0.4629, 0.2321], ["O", "2a", 0.9022, 0.2482, 0.3795]], "relaxed_in": "r²SCAN+rVV10", "starting_structure": "a measured one from the Crystallography Open Database"}, "values": {"electron_mass_mₑ": 1.2, "electron_masses_by_direction_mₑ": {"at 17° from a": 2.0, "across that direction": 0.98}, "electron_density_of_states_mass_mₑ": 1.2, "effective_density_of_conduction_states_at_300_K_per_cm3": 3.4e+19, "conduction_bottom_at": "Γ", "distance_to_the_next_conduction_band_eV": 0.57, "hole_mass_mₑ": "over 50", "hole_masses_by_direction_mₑ": {"normal to the bc plane": 32, "along c": "over 50", "along b": "over 50"}, "hole_density_of_states_mass_mₑ": 27, "effective_density_of_valence_states_at_300_K_per_cm3": 3.5e+21, "valence_top_at": "Γ", "distance_to_the_next_valence_band_eV": 0.0}, "ground_state": {"method": "r²SCAN+rVV10", "program": "dft", "energy_above_hull_meV_per_atom": 46, "magnetic_order": "none"}, "notes_on_the_results": {"notes": ["Holes, whose edge lies at Γ: 31.8 mₑ normal to the bc plane, 260 along c and 320 along b, with a harmonic mean of 78. Their density-of-states mass, with all bands and valleys, is 27.1 mₑ. Two bands meet at the edge."]}, "run_times": {"this_property": ["r²SCAN+rVV10 single point with band energies, 7 runs (60 atoms, 24 k-points): from 16 s (bands at 1 k-point) to 2.3 min (bands at 320 k-points) on 16 vCPUs (AMD EPYC), summing to 7.7 min.", "BoltzTraP2, band interpolation and Boltzmann transport (60 atoms, 8 bands, 447 irreducible k-points): 12 s on 4 vCPUs (Intel Xeon).", "Together these used 2.1 vCPU-hours."]}}